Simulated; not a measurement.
{"formula": "PbTaSe2", "space_group": "P-6m2", "property": "sound speeds, the Debye temperature, and rough estimates of the thermal conductivity", "method": {"name": "Christoffel's equation for sound, starting from the crystal as relaxed in SCAN", "program": "VASP 6.6.1", "run_in": "SCAN", "by_quantity": ["Debye temperature, longitudinal speed of sound, transverse speed of sound: SCAN, from the elastic constants"], "in_general": "The elastic constants, from strained cells in the ground state's own method, give the speeds and the Debye temperature. Cahill's model gives the conductivity of a glass, and Slack's formula a rough one for the crystal, with no scattering calculated and the anharmonicity guessed from Poisson's ratio. In our test on 51 measured crystals, with r²SCAN's elastic constants, Slack's was typically off by a factor of 2.6, either way. The ground state's own program gives the stresses. Our own scripts fit the elastic constants to them, and apply the published formulas."}, "structure": {"cell": {"a": 3.45, "c": 9.396}, "sites": [["Pb", "1a", 0, 0, 0], ["Ta", "1d", "1/3", "2/3", 0.5], ["Se", "2g", 0, 0, 0.3255]], "relaxed_in": "SCAN", "starting_structure": "a measured one from the Crystallography Open Database"}, "values": {"longitudinal_sound_speed_of_a_polycrystal_in_km/s": 3.25, "shear_sound_speed_of_a_polycrystal_in_km/s": 1.63, "Debye_mean_of_the_sound_speeds_in_km/s": 1.67, "highest_sound_speed_in_any_direction_in_km/s": 3.99, "lowest_sound_speed_in_any_direction_in_km/s": 0.88, "acoustic_impedance_of_a_polycrystal_in_MRayl": 30.4, "Debye_temperature_from_the_elastic_constants_in_K": 172, "least_lattice_thermal_conductivity_at_300_K_by_Cahill's_model_in_W/(m_K)": 0.42, "lattice_thermal_conductivity_at_300_K_by_Slack's_formula_in_W/(m_K)": null}, "notes_on_the_results": {"notes": ["Sound, from the elastic constants by VASP's SCAN: in a polycrystal 3.25 km/s lengthwise and 1.63 in shear, from a bulk modulus of 65.9 GPa, a shear modulus of 24.8 GPa and a density of 9.36 g/cm³. Its acoustic impedance is 30.4 MRayl.", "The three waves' speeds in km/s are 3.82, 2.24 and 0.88 along a; 3.99, 0.88 and 0.88 along c. Over all directions they range from 0.88 to 3.99.", "Debye temperature: 172 K, from a mean speed of 1.67 km/s, which is over the single crystal's directions and weights the slowest waves most.", "Cahill's model gives 0.42 W/(m K) at 300 K for the conductivity that its lattice would have as a glass, which is roughly the least that it could have.", "In SCAN it is a metal, whose electrons carry and scatter heat, so Slack's estimate is left out."]}, "run_times": {"this_calculation": ["The learned potential PET-OMat, finite-difference Hessian to precondition DFT's relaxation, 4 runs (4 atoms): 8 to 10 s each on 4 vCPUs (AMD EPYC), summing to 37 s.", "VASP, SCAN relaxation in a fixed cell for the elastic constants, 2 runs (4 atoms, 3,528 k-points, 3 steps): 9.9 to 17 min each on 16 vCPUs (AMD EPYC).", "VASP, SCAN relaxation in a fixed cell for the elastic constants, 2 runs (4 atoms, 3,528 k-points): 40 min (5 steps) and 51 min (6 steps) on 32 vCPUs.", "Together these used 56 vCPU-hours."]}}